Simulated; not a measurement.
{"series": "Responses to fields and strains: ZrO2 with n Gd on cation sites, n Ga on cation sites and n anion vacancies, in a cell of 32 formula units, stress-free", "what_changes": "the number n", "about": "These values are gathered from the members' own records, and the series may have further members that aren't given here. A pair of members is compared in the methods that have both. The methods disagree on it if two put it in opposite orders, each by more than any stated margin, and it's otherwise too close to tell if one is within that margin. Signs are counted likewise. A percentage is null where the mean size is within the margin. Agreement between methods doesn't show that they're right.", "quantities": [{"quantity": "the polar phase's mean static permittivity", "methods_and_checks": ["DFT, for one domain at 0 K, from structures that the learned potential PET-MAD proposed. Each functional has its own relaxations. Against measurements, the static permittivity of stress-free cells in r²SCAN+rVV10 had errors of −31 to +145% (8 values) in HfO2 and its alloys and −11 to +27% (6 values) in ZrO2 and its alloys."], "members": [{"member": "n = 0 (Zr32O64)", "r²SCAN+rVV10": 25.0, "r²SCAN": 25.8, "PBEsol": 26.4, "LDA": 24.5, "HSE06": 24.8}, {"member": "n = 1 (Zr30GdGaO63)", "r²SCAN+rVV10": 26.7, "r²SCAN": 27.3, "PBEsol": 27.8, "LDA": 26.9, "HSE06": 26.0}, {"member": "n = 2 (Zr28Gd2Ga2O62)", "r²SCAN+rVV10": 32.8, "r²SCAN": 37.6, "PBEsol": 29.4, "HSE06": 35.2}], "agreement": {"margin": 0.3, "all methods": {"on_each_member's_sign": {"agree": 3, "disagree": 0}, "on_each_pair's_order": {"agree": 3, "disagree": 0}}, "r²SCAN against r²SCAN+rVV10": {"on_each_member's_sign": {"agree": 3, "disagree": 0}, "on_each_pair's_order": {"agree": 3, "disagree": 0}, "mean_difference": 2.07, "mean_absolute_difference_as_percent_of_the_mean_size": 7.3, "mean_absolute_difference_in_changes_between_members_as_percent_of_their_mean_size": 53.8}, "PBEsol against r²SCAN+rVV10": {"on_each_member's_sign": {"agree": 3, "disagree": 0}, "on_each_pair's_order": {"agree": 3, "disagree": 0}, "mean_difference": -0.3, "mean_absolute_difference_as_percent_of_the_mean_size": 7.0, "mean_absolute_difference_in_changes_between_members_as_percent_of_their_mean_size": 61.5}, "HSE06 against r²SCAN+rVV10": {"on_each_member's_sign": {"agree": 3, "disagree": 0}, "on_each_pair's_order": {"agree": 3, "disagree": 0}, "mean_difference": 0.5, "mean_absolute_difference_as_percent_of_the_mean_size": 3.9, "mean_absolute_difference_in_changes_between_members_as_percent_of_their_mean_size": 39.7}, "LDA against r²SCAN+rVV10": {"on_each_member's_sign": {"agree": 2, "disagree": 0}, "on_each_pair's_order": {"agree": 1, "disagree": 0}, "mean_difference": -0.15, "mean_absolute_difference_as_percent_of_the_mean_size": 1.4, "mean_absolute_difference_in_changes_between_members_as_percent_of_their_mean_size": 41.2}}}, {"quantity": "the polar phase's e33, in C/m²", "methods_and_checks": ["DFT, for one domain at 0 K, from structures that the learned potential PET-MAD proposed. Each functional has its own relaxations. Signs are for an axis along the polarisation, as counted from the fluorite structure. This quantity wasn't checked against measurements in HfO2 or ZrO2."], "members": [{"member": "n = 0 (Zr32O64)", "r²SCAN+rVV10": -1.66, "r²SCAN": -1.48, "PBEsol": -1.56, "LDA": -1.78, "HSE06": -1.41}, {"member": "n = 1 (Zr30GdGaO63)", "r²SCAN+rVV10": -1.35, "r²SCAN": -1.17, "PBEsol": -1.25, "LDA": -1.37, "HSE06": -1.04}, {"member": "n = 2 (Zr28Gd2Ga2O62)", "r²SCAN": -0.15, "HSE06": 0.33}]}, {"quantity": "the polar phase's d33 with its plane clamped, in pm/V", "methods_and_checks": ["DFT, for one domain at 0 K, from structures that the learned potential PET-MAD proposed. Each functional has its own relaxations. Signs are for an axis along the polarisation, as counted from the fluorite structure. This quantity wasn't checked against measurements in HfO2 or ZrO2."], "members": [{"member": "n = 0 (Zr32O64)", "r²SCAN+rVV10": -4.43, "r²SCAN": -3.9, "PBEsol": -4.29, "LDA": -4.76, "HSE06": -3.56}, {"member": "n = 1 (Zr30GdGaO63)", "r²SCAN+rVV10": -3.53, "r²SCAN": -3.05, "PBEsol": -3.39, "LDA": -3.52, "HSE06": -2.63}, {"member": "n = 2 (Zr28Gd2Ga2O62)", "note": "Its own record lists a doubt. The polar phase's softest strain has a modulus of 24 GPa in r²SCAN+rVV10, 14 GPa in r²SCAN, 38 GPa in PBEsol and 11 GPa in HSE06, so the constants d that involve it are uncertain.", "r²SCAN": 6.3, "PBEsol": -1.92, "HSE06": 9.65}]}, {"quantity": "the tetragonal phase's mean static permittivity", "methods_and_checks": ["DFT, for one domain at 0 K, from structures that the learned potential PET-MAD proposed. Each functional has its own relaxations. Against measurements, the static permittivity of stress-free cells in r²SCAN+rVV10 had errors of −31 to +145% (8 values) in HfO2 and its alloys and −11 to +27% (6 values) in ZrO2 and its alloys."], "members": [{"member": "n = 0 (Zr32O64)", "r²SCAN+rVV10": 48.7, "r²SCAN": 56.8, "PBEsol": 51.5, "LDA": 40.2, "HSE06": 52.3}, {"member": "n = 1 (Zr30GdGaO63)", "r²SCAN+rVV10": 41.1, "r²SCAN": 47.2, "PBEsol": 43.8, "LDA": 36.3, "HSE06": 45.6}, {"member": "n = 2 (Zr28Gd2Ga2O62)", "r²SCAN+rVV10": 31.0, "r²SCAN": 32.5, "PBEsol": 33.3, "LDA": 30.5, "HSE06": 31.6}], "agreement": {"margin": 0.4, "all methods": {"on_each_member's_sign": {"agree": 3, "disagree": 0}, "on_each_pair's_order": {"agree": 3, "disagree": 0}}, "r²SCAN against r²SCAN+rVV10": {"on_each_member's_sign": {"agree": 3, "disagree": 0}, "on_each_pair's_order": {"agree": 3, "disagree": 0}, "mean_difference": 5.23, "mean_absolute_difference_as_percent_of_the_mean_size": 13.0, "mean_absolute_difference_in_changes_between_members_as_percent_of_their_mean_size": 37.3}, "PBEsol against r²SCAN+rVV10": {"on_each_member's_sign": {"agree": 3, "disagree": 0}, "on_each_pair's_order": {"agree": 3, "disagree": 0}, "mean_difference": 2.6, "mean_absolute_difference_as_percent_of_the_mean_size": 6.5, "mean_absolute_difference_in_changes_between_members_as_percent_of_their_mean_size": 2.8}, "LDA against r²SCAN+rVV10": {"on_each_member's_sign": {"agree": 3, "disagree": 0}, "on_each_pair's_order": {"agree": 3, "disagree": 0}, "mean_difference": -4.6, "mean_absolute_difference_as_percent_of_the_mean_size": 11.4, "mean_absolute_difference_in_changes_between_members_as_percent_of_their_mean_size": 45.2}, "HSE06 against r²SCAN+rVV10": {"on_each_member's_sign": {"agree": 3, "disagree": 0}, "on_each_pair's_order": {"agree": 3, "disagree": 0}, "mean_difference": 2.9, "mean_absolute_difference_as_percent_of_the_mean_size": 7.2, "mean_absolute_difference_in_changes_between_members_as_percent_of_their_mean_size": 22.0}}}, {"quantity": "the monoclinic phase's mean static permittivity", "methods_and_checks": ["DFT, for one domain at 0 K, from structures that the learned potential PET-MAD proposed. Each functional has its own relaxations. Against measurements, the static permittivity of stress-free cells in r²SCAN+rVV10 had errors of −31 to +145% (8 values) in HfO2 and its alloys and −11 to +27% (6 values) in ZrO2 and its alloys."], "members": [{"member": "n = 0 (Zr32O64)", "r²SCAN+rVV10": 19.8, "r²SCAN": 20.1, "PBEsol": 20.6, "LDA": 19.5, "HSE06": 19.2}, {"member": "n = 1 (Zr30GdGaO63)", "r²SCAN+rVV10": 19.8, "r²SCAN": 20.1, "PBEsol": 20.6, "LDA": 19.5, "HSE06": 19.3}, {"member": "n = 2 (Zr28Gd2Ga2O62)", "r²SCAN+rVV10": 20.3, "r²SCAN": 20.3, "PBEsol": 20.6, "LDA": 19.9, "HSE06": 19.3}], "agreement": {"margin": 0.2, "all methods": {"on_each_member's_sign": {"agree": 3, "disagree": 0}, "on_each_pair's_order": {"agree": 0, "disagree": 0, "too_close_to_tell": 3}}, "r²SCAN against r²SCAN+rVV10": {"on_each_member's_sign": {"agree": 3, "disagree": 0}, "on_each_pair's_order": {"agree": 0, "disagree": 0, "too_close_to_tell": 3}, "mean_difference": 0.2, "mean_absolute_difference_as_percent_of_the_mean_size": 1.0, "mean_absolute_difference_in_changes_between_members_as_percent_of_their_mean_size": 60.0}, "PBEsol against r²SCAN+rVV10": {"on_each_member's_sign": {"agree": 3, "disagree": 0}, "on_each_pair's_order": {"agree": 0, "disagree": 0, "too_close_to_tell": 3}, "mean_difference": 0.633, "mean_absolute_difference_as_percent_of_the_mean_size": 3.2, "mean_absolute_difference_in_changes_between_members_as_percent_of_their_mean_size": 100.0}, "LDA against r²SCAN+rVV10": {"on_each_member's_sign": {"agree": 3, "disagree": 0}, "on_each_pair's_order": {"agree": 2, "disagree": 0, "too_close_to_tell": 1}, "mean_difference": -0.333, "mean_absolute_difference_as_percent_of_the_mean_size": 1.7, "mean_absolute_difference_in_changes_between_members_as_percent_of_their_mean_size": 20.0}, "HSE06 against r²SCAN+rVV10": {"on_each_member's_sign": {"agree": 3, "disagree": 0}, "on_each_pair's_order": {"agree": 0, "disagree": 0, "too_close_to_tell": 3}, "mean_difference": -0.7, "mean_absolute_difference_as_percent_of_the_mean_size": 3.5, "mean_absolute_difference_in_changes_between_members_as_percent_of_their_mean_size": 100.0}}}]}